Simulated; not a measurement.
{"formula": "ScCrRh2", "space_group": "P4/mmm", "property": "magnetic ground state among collinear orders", "method": {"name": "r²SCAN", "program": "dft", "known_error": "On metals of V to Ni other than oxides and halides in our tests, it told rightly whether a magnet has a net moment or is an antiferromagnet in 82 of 96, made strong magnets' net moments 14% too large on average, and gave moments to 13 of 22 that have no magnetic order. Its competing phases and elements may have used any of our builds. Put on one zero, their energies agreed within 0.13 meV per atom in nine of ten, but about one magnetic run in fifty ended in another state."}, "notes": ["The moments are spins alone, and a site's is that within a sphere whose radius is about 0.4 of its atom's shortest bond.", "r²SCAN puts the magnetic metals Cr, Fe and Co too low in energy beside many of their compounds, so one that has been made can seem unstable, most of all where that element is among its competing phases.", "Plain r²SCAN's moments in the antiferromagnetic metals that we tested were about right where the measured ones are large, but 1 to 2 μB too high where those are about 2 μB or less. Plain r²SCAN also gives moments, small or large, to many metals that have no magnetic order."], "caution": "Some of these results are doubtful; see the notes after them.", "values": {"magnetic_order": "antiferromagnetic", "kind_of_order_is_decided_in_this_method": true, "net_moment_μB_per_formula_unit": 0.0, "site_moments_μB": {"Cr": [3.28, -3.28]}, "list_of_orders": [{"order": "the ground state's order (spins opposed in all of the Cr–Cr pairs at 3.15 Å and all at 4.38 Å)", "energy_meV_per_magnetic_atom": -22}, {"order": "parallel spins", "energy_meV_per_magnetic_atom": 0}, {"order": "spins opposed in half of the Cr–Cr pairs at 3.15 Å and all at 4.38 Å", "energy_meV_per_magnetic_atom": 62}, {"order": "spins opposed in half of the Cr–Cr pairs at 3.15 Å and half at 4.38 Å", "energy_meV_per_magnetic_atom": 67}]}, "structure": {"cell": {"a": 4.358, "c": 3.197}, "sites": [["Sc", "1a", 0, 0, 0], ["Cr", "1c", 0.5, 0.5, 0], ["Rh", "2e", 0, 0.5, 0.5]], "relaxed_in": "r²SCAN", "starting_structure": "a calculated one from the Alexandria database"}, "ground_state": {"method": "r²SCAN", "program": "dft", "energy_above_hull_meV_per_atom": 25}, "notes_on_the_results": {"notes": ["By their coarse meshes of k-points, the list's energies can be several meV off.", "Spins are opposed in all of the Cr–Cr pairs at 3.20 Å and in all at 4.36 Å. The spins form alternating (111) layers, 2.2 Å apart.", "This is the lowest state found from nine collinear starts. The list's distances and energies, per Cr, are from rougher runs with fewer k-points, on the structure relaxed from parallel spins. With the two compared states relaxed and with the full k-points, this state lies 26 meV per Cr below parallel spins. The list leaves out further states, from +84 up."]}}